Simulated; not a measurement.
{"formula": "SiNF", "space_group": "Pmn2_1", "property": "Raman spectrum", "method": {"name": "harmonic modes at Γ, from force constants by displacements in r²SCAN+rVV10, and Born charges and Raman tensors by perturbation theory in r²SCAN, with Placzek's formula for a powder's areas at 532 nm and 300 K, off resonance", "program": "The DFT code, with our own scripts for the modes, their symmetries and their areas", "known_error": "In our tests on 40 insulators, half of 110 measured Raman lines were met within 1.4%, and nine in ten within 7%; the line of largest area was the one that is measured strongest in 8 of 10 crystals (whose spectra we took from memory), and no efficiency was set against a measured one."}, "notes": ["Strongest means of largest area. Widths aren't calculated, and a narrow line may stand taller.", "Only a few kinds of bond are examined in naming a mode's motion, so it may also stretch others.", "Stability away from Γ wasn't calculated.", "The remaining notes are on the crystal's structure and ground state.", "The gap in r²SCAN+rVV10 is typically 20 to 30% too narrow, by our tests."], "caution": "The crystal's structure or ground state is in some doubt; see the notes after the results.", "structure": {"cell": {"a": 2.892, "b": 4.823, "c": 4.829}, "sites": [["Si", "2a", 0, 0.1114, 0], ["N", "2a", 0, 0.984, 0.3332], ["F", "2a", 0, 0.4399, 0.0243]], "relaxed_in": "r²SCAN+rVV10", "starting_structure": "a calculated one from the Alexandria database"}, "values": {"lines_allowed_by_symmetry": 15, "strongest_line_cm-1": 328, "strongest_line_percent_of_area": 50, "strongest_line_efficiency_1e-9_per_cm_per_sr": 37, "total_efficiency_1e-9_per_cm_per_sr": 73, "lines": [{"frequency_cm-1": 139, "symmetry": "A1", "area_percent_of_strongest": 12, "kinetic_energy_and_motion": "F 51%, N 36%"}, {"frequency_cm-1": 175, "symmetry": "A2", "area_percent_of_strongest": 8, "kinetic_energy_and_motion": "F 90%"}, {"frequency_cm-1": 227, "symmetry": "B1", "area_percent_of_strongest": 9, "kinetic_energy_and_motion": "F 69%, Si 21%"}, {"frequency_cm-1": 263, "symmetry": "B2", "area_percent_of_strongest": 15, "kinetic_energy_and_motion": "F 98%"}, {"frequency_cm-1": 328, "symmetry": "A1", "area_percent_of_strongest": 100, "kinetic_energy_and_motion": "F 48%, Si 45%"}, {"frequency_cm-1": 356, "symmetry": "A2", "area_percent_of_strongest": "<1", "kinetic_energy_and_motion": "Si 69%, N 21%"}, {"frequency_cm-1": 447, "symmetry": "A1", "area_percent_of_strongest": 20, "kinetic_energy_and_motion": "N 59%, Si 24%, F 17%"}, {"frequency_cm-1": 532, "symmetry": "B2", "area_percent_of_strongest": "<1", "kinetic_energy_and_motion": "N 81%"}, {"frequency_cm-1": 711, "symmetry": "B2", "area_percent_of_strongest": "<1", "kinetic_energy_and_motion": "Si 94%"}, {"frequency_cm-1": 859, "symmetry": "B2", "area_percent_of_strongest": "<1", "kinetic_energy_and_motion": "F 57%, Si 38%; stretches Si–F"}, {"frequency_cm-1": 909, "symmetry": "B1", "area_percent_of_strongest": 5, "kinetic_energy_and_motion": "N 67%, Si 33%"}, {"frequency_cm-1": 912, "symmetry": "A1", "area_percent_of_strongest": 26, "kinetic_energy_and_motion": "F 46%, Si 42%; stretches Si–F"}, {"frequency_cm-1": 915, "symmetry": "A2", "area_percent_of_strongest": 2, "kinetic_energy_and_motion": "N 75%, Si 24%"}, {"frequency_cm-1": 958, "symmetry": "A1", "area_percent_of_strongest": 2, "kinetic_energy_and_motion": "N 63%, Si 31%"}, {"frequency_cm-1": 1028, "symmetry": "B2", "area_percent_of_strongest": "<1", "kinetic_energy_and_motion": "N 89%"}], "optical_modes_by_where_symmetry_allows_them": {"Raman": "3A2", "Raman and infrared": "5A1 + 2B1 + 5B2"}, "mean_electronic_permittivity": 2.84}, "ground_state": {"method": "r²SCAN+rVV10", "program": "dft", "energy_above_hull_meV_per_atom": 13, "magnetic_order": "none"}, "notes_on_the_results": {"notes": ["In the vibration at 328 cm⁻¹, with the largest move of an atom taken as 0.1 Å, the first-order changes of length include +0.02 Å for Si–N (1.72 Å long).", "Polar modes are given at their transverse frequencies, with only the Raman area that is scattered within about 15 cm⁻¹ of those. Their longitudinal and oblique waves scatter at other frequencies, up to 1159 cm⁻¹, and are left out of the lines, the total and the shares.", "The remaining notes are on the crystal's structure and ground state.", "The crystal lies 13 meV per atom above another structure of this formula, one from our own calculations in space group Pca2_1."]}, "run_times": {"this_property": ["r²SCAN+rVV10 finite-difference Γ-point phonons with their ground state (6 atoms, 128 k-points): 11 s on 16 vCPUs (AMD EPYC).", "r²SCAN DFPT permittivity and Born charges with their ground state (6 atoms, 128 k-points, further k-points of its own for the field's response): 10 s on 4 vCPUs (Intel Xeon 6975P-C).", "r²SCAN DFPT Raman tensors and χ⁽²⁾ with their ground state (6 atoms, 96 k-points, 200-point k-mesh for the density and further k-points of its own for the field's response): 16 s on 16 vCPUs (AMD EPYC).", "Together these used 7.9 vCPU-minutes."]}}